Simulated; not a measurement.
{"formula": "LiNH2SO3", "space_group": "Pca2_1", "property": "band gap", "method": {"name": "HSE06, without phonons or spin–orbit coupling, but for the values that name the coupling", "program": "dft"}, "notes": ["Coordinates of k are in the reciprocal axes of the conventional cell."], "values": {"band_gap_eV": 7.46, "gap_type": "indirect", "valence_top_at": "zone-boundary point k = (0, 0.5, 0)", "conduction_bottom_at": "Γ", "least_direct_gap_eV": 7.5, "least_direct_gap_at": "Γ", "band_gap_with_spin_orbit_eV": 7.46}, "structure": {"cell": {"a": 16.31, "b": 5.026, "c": 8.28}, "sites": [["Li", "4a", 0.0932, 0.0584, 0], ["Li", "4a", 0.1559, 0.5495, 0.2062], ["N", "4a", 0.087, 0.4756, 0.7105], ["N", "4a", 0.1663, 0.9859, 0.4907], ["H", "4a", 0.0305, 0.5165, 0.7575], ["H", "4a", 0.0944, 0.5701, 0.6026], ["H", "4a", 0.159, 0.0808, 0.5984], ["H", "4a", 0.2219, 0.0247, 0.4402], ["S", "4a", 0.0909, 0.051, 0.3674], ["S", "4a", 0.1597, 0.5591, 0.8366], ["O", "4a", 0.0191, 0.9409, 0.446], ["O", "4a", 0.0821, 0.3371, 0.3359], ["O", "4a", 0.1144, 0.9116, 0.2176], ["O", "4a", 0.1372, 0.4186, 0.9865], ["O", "4a", 0.1621, 0.8471, 0.8638], ["O", "4a", 0.2347, 0.4606, 0.7636]], "relaxed_in": "r²SCAN", "starting_structure": "a measured one from the Crystallography Open Database"}, "ground_state": {"method": "r²SCAN", "program": "dft", "energy_above_hull_meV_per_atom": 78, "band_gap_eV": 6.3, "magnetic_order": "none"}, "notes_on_the_results": {"notes": ["Spin–orbit coupling doesn't change the gap in r²SCAN on this structure, and so is taken not to change HSE06's."], "on_the_method": {"known_error": "In our tests on 19 crystals other than halides to which it gave over 6 eV, HSE06 missed the measured gap, mostly an edge of absorption, by 0.65 eV on average, and was usually too narrow."}}, "run_times": {"this_property": ["HSE06 single point with band energies (64 atoms, 8 k-points, bands at 4 k-points): 45 s on 16 vCPUs (AMD EPYC).", "r²SCAN+SOC single point with band energies (64 atoms, 12 k-points, with a search for the band edges over many further k-points): 4.2 min on 16 vCPUs (AMD EPYC).", "Together these used 79 vCPU-minutes.", "Of these, the runs added for a study of the band edges with spin–orbit coupling (methods run: r²SCAN+SOC) used 67 vCPU-minutes.", "A calculation may also rest on runs that weren't added for it."]}}